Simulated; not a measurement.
{"formula": "Ba2MnS3", "space_group": "Pnma", "property": "phonon spectrum", "method": {"name": "harmonic phonons by finite displacements in r²SCAN+rVV10", "program": "The DFT code for the forces and phonopy 4.13 for the interpolation, with our own scripts for the force constants and sums", "known_error": "In our tests of r²SCAN on magnetic insulators, mostly with a U, the highest optical frequency at Γ, without any longitudinal shift, was typically 1% from the measured one and at worst 35% (17 crystals), and the entropy, which lacks the spins' part, up to 22% too low (4)."}, "notes": ["The force constants are from frozen waves at 8 distinct wavevectors, on a superlattice that is at least 8 Å across. One 10.5 Å across wasn't run, since it might have passed our limits on one calculation's memory, time or number of runs.", "Its magnetic state has less symmetry than its space group, as has any distortion that comes with it, which can split modes, and where it makes two kinds of one named point, the softer is listed.", "The LO–TO splitting is from Born charges and ε∞ found by perturbation theory with PBEsol+U, on the crystal as relaxed in PBEsol+U, with a U of 3.9 eV on Mn, so the longitudinal modes and the highest frequency are less sure than the rest.", "On a superlattice under 10 Å across the displacements may be off by 5% or more, since it has few of the long waves on which they rest.", "The sums over the modes are given whether or not the crystal survives to each temperature, and leave out anharmonicity, thermal expansion and the spins' part.", "An instability between the calculated wavevectors could be missed, as could a weak one to a uniform strain.", "The Debye temperature is that of a Debye spectrum with the same mean frequency, and can lie far from the usual one, which rests on the sound waves.", "The dispersion's lines are in the reciprocal axes of the conventional cell, and run from Γ up to the wave that doubles the primitive cell. A point with * is interpolated, which is least sure for the lowest branches, and can make a real mode imaginary. At ζ = 0 the longitudinal modes have their shift for that direction. On a superlattice under 10 Å across, a low mode with * can be off by half or more, as one was in our test of HfVGe. The moments make some equivalent directions unlike. Each line is only one of those, and its indices don't say which.", "Wavevectors q are in the reciprocal axes of the conventional cell.", "The remaining notes are on the crystal's structure and ground state.", "Without a U, the gap in r²SCAN+rVV10 of a compound with moments on an open d shell can be several times too narrow.", "r²SCAN+rVV10 can choose the wrong magnetic order, or give one to a crystal that really has none."], "values": {"has_imaginary_modes": false, "highest_frequency_cm-1": 322, "optical_frequencies_at_gamma_cm-1": [40, 45, 46, 50, 65, 67, 67, 68, 71, 71, 75, 78, 83, 87, 88, 90, 91, 94, 105, 105, 107, 111, 112, 113, 114, 117, 118, 119, 121, 121, 127, 128, 134, 166, 170, 174, 175, 177, 182, 182, 183, 183, 185, 188, 189, 196, 198, 198, 204, 205, 220, 225, 228, 234, 243, 243, 250, 260, 261, 265, 265, 279, 279, 283, 293, 296, 302, 305, 321], "frequencies_at_zone_boundary_cm-1": {"q = (0, 0, 1/2)": [24, 24, 24, 24, 42, 42, 61, 61, 61, 61, 68, 68, 75, 75, 77, 77, 90, 90, 91, 91, 105, 105, 105, 105, 112, 112, 112, 112, 116, 116, 120, 120, 124, 124, 140, 140, 166, 166, 176, 176, 180, 180, 182, 182, 184, 184, 189, 189, 198, 198, 204, 204, 218, 218, 228, 228, 241, 241, 251, 251, 260, 260, 265, 265, 279, 279, 289, 289, 304, 304, 322, 322], "q = (1/2, 0, 0)": [45, 45, 46, 46, 53, 53, 55, 55, 67, 67, 71, 71, 74, 74, 78, 78, 78, 78, 94, 94, 97, 97, 108, 108, 109, 109, 110, 110, 118, 118, 120, 120, 126, 126, 133, 133, 169, 169, 178, 178, 180, 180, 180, 180, 185, 185, 188, 188, 195, 195, 203, 203, 216, 216, 227, 227, 243, 243, 251, 251, 261, 261, 265, 265, 282, 282, 286, 286, 310, 310, 316, 316], "q = (1/2, 0, 1/2)": [46, 46, 47, 47, 48, 48, 54, 54, 71, 71, 75, 75, 75, 75, 77, 77, 79, 79, 87, 87, 96, 96, 108, 108, 110, 110, 110, 110, 119, 119, 122, 122, 127, 127, 132, 132, 168, 168, 178, 178, 180, 180, 180, 180, 185, 185, 188, 188, 195, 195, 203, 203, 217, 217, 227, 227, 246, 246, 248, 248, 260, 260, 265, 265, 281, 281, 287, 287, 311, 311, 315, 315], "q = (0, 1/2, 1/2)": [65, 65, 70, 70, 71, 71, 75, 75, 77, 77, 81, 81, 82, 82, 85, 85, 91, 91, 97, 97, 98, 98, 120, 120, 126, 126, 129, 129, 136, 136, 141, 141, 142, 142, 148, 148, 161, 161, 166, 166, 184, 184, 197, 197, 199, 199, 202, 202, 206, 206, 212, 212, 214, 214, 218, 218, 221, 221, 231, 231, 265, 265, 274, 274, 282, 282, 285, 285, 287, 287, 291, 291], "q = (0, 1/2, 0)": [67, 67, 70, 70, 70, 71, 75, 75, 78, 79, 80, 80, 81, 81, 86, 86, 91, 91, 95, 95, 101, 101, 119, 120, 126, 126, 130, 130, 137, 137, 140, 141, 141, 141, 148, 148, 161, 161, 165, 165, 184, 184, 197, 197, 199, 199, 202, 202, 206, 206, 211, 212, 214, 214, 218, 218, 220, 220, 231, 231, 265, 265, 274, 274, 282, 282, 285, 285, 287, 287, 291, 291], "q = (1/2, 1/2, 1/2)": [70, 70, 70, 70, 74, 74, 74, 74, 79, 79, 79, 79, 84, 84, 84, 84, 95, 95, 95, 95, 107, 107, 107, 107, 128, 128, 128, 128, 137, 137, 137, 137, 146, 146, 146, 146, 163, 163, 163, 163, 190, 190, 190, 190, 204, 204, 204, 204, 211, 211, 211, 211, 216, 216, 216, 216, 223, 223, 223, 223, 269, 269, 269, 269, 277, 277, 278, 278, 293, 293, 293, 293], "q = (1/2, 1/2, 0)": [70, 70, 70, 70, 74, 74, 74, 74, 79, 79, 79, 79, 83, 83, 83, 83, 95, 95, 95, 95, 107, 107, 107, 107, 128, 128, 128, 128, 137, 137, 138, 138, 145, 145, 145, 145, 163, 163, 163, 163, 190, 190, 190, 190, 204, 204, 204, 204, 210, 210, 211, 211, 216, 216, 216, 216, 223, 223, 223, 223, 269, 269, 269, 269, 277, 277, 278, 278, 293, 293, 293, 293]}, "dispersion_cm-1": {"(ζ, 0, 0)": {"ζ = 0": [0, 0, 0, 40, 45, 46, 50, 65, 67, 67, 69, 71, 71, 75, 78, 83, 87, 88, 90, 91, 94, 105, 105, 107, 111, 112, 113, 114, 117, 118, 119, 121, 127, 128, 134, 138, 166, 172, 174, 175, 177, 182, 182, 183, 183, 185, 188, 189, 196, 198, 204, 205, 214, 220, 228, 231, 234, 243, 250, 258, 260, 261, 265, 265, 279, 282, 283, 296, 302, 305, 313, 321], "ζ = 1/4*": [24, 26, 38, 47, 48, 49, 52, 61, 62, 64, 67, 73, 73, 76, 78, 85, 86, 88, 88, 90, 101, 101, 103, 107, 108, 110, 111, 112, 117, 119, 121, 123, 126, 126, 131, 137, 167, 170, 175, 176, 178, 180, 182, 183, 184, 186, 188, 189, 196, 196, 203, 204, 215, 219, 227, 229, 239, 244, 249, 255, 260, 261, 265, 265, 280, 283, 283, 292, 306, 308, 314, 320], "ζ = 1/2": [45, 45, 46, 46, 53, 53, 55, 55, 67, 67, 71, 71, 74, 74, 78, 78, 78, 78, 94, 94, 97, 97, 108, 108, 109, 109, 110, 110, 118, 118, 120, 120, 126, 126, 133, 133, 169, 169, 178, 178, 180, 180, 180, 180, 185, 185, 188, 188, 195, 195, 203, 203, 216, 216, 227, 227, 243, 243, 251, 251, 261, 261, 265, 265, 282, 282, 286, 286, 310, 310, 316, 316]}, "(0, ζ, 0)": {"ζ = 0": [0, 0, 0, 40, 45, 46, 50, 65, 67, 67, 68, 71, 71, 75, 78, 83, 87, 88, 90, 91, 94, 105, 105, 107, 111, 113, 114, 114, 117, 118, 119, 121, 121, 127, 128, 134, 166, 170, 174, 176, 177, 182, 182, 183, 183, 188, 189, 196, 198, 198, 204, 205, 219, 220, 225, 228, 234, 243, 243, 250, 261, 265, 265, 279, 279, 283, 293, 296, 302, 305, 307, 321], "ζ = 1/4*": [47, 50, 52, 59, 61, 67, 73, 75, 75, 76, 77, 79, 81, 81, 86, 87, 90, 90, 92, 94, 94, 96, 102, 103, 120, 121, 122, 124, 125, 127, 128, 130, 135, 139, 141, 143, 160, 162, 170, 170, 188, 190, 191, 192, 195, 196, 198, 199, 199, 202, 204, 208, 214, 216, 219, 220, 226, 228, 231, 232, 268, 269, 272, 277, 281, 282, 289, 290, 295, 296, 299, 306], "ζ = 1/2": [67, 67, 70, 70, 70, 71, 75, 75, 78, 79, 80, 80, 81, 81, 86, 86, 91, 91, 95, 95, 101, 101, 119, 120, 126, 126, 130, 130, 137, 137, 140, 141, 141, 141, 148, 148, 161, 161, 165, 165, 184, 184, 197, 197, 199, 199, 202, 202, 206, 206, 211, 212, 214, 214, 218, 218, 220, 220, 231, 231, 265, 265, 274, 274, 282, 282, 285, 285, 287, 287, 291, 291]}, "(0, 0, ζ)": {"ζ = 0": [0, 0, 0, 40, 45, 46, 50, 65, 67, 67, 68, 71, 71, 75, 78, 83, 87, 88, 90, 91, 94, 105, 105, 108, 111, 112, 113, 114, 117, 118, 119, 121, 121, 127, 134, 142, 166, 170, 174, 175, 177, 182, 182, 183, 183, 185, 188, 189, 198, 198, 204, 205, 218, 220, 225, 234, 236, 243, 250, 252, 260, 261, 265, 265, 279, 279, 286, 293, 302, 305, 320, 321], "ζ = 1/4*": [12, 12, 21, 34, 35, 54, 55, 59, 64, 66, 67, 70, 73, 76, 78, 79, 87, 90, 91, 93, 98, 105, 105, 107, 111, 112, 113, 113, 116, 117, 119, 120, 122, 126, 136, 142, 166, 168, 175, 177, 177, 182, 182, 182, 184, 185, 188, 189, 198, 198, 204, 204, 218, 219, 226, 232, 238, 242, 250, 252, 260, 261, 265, 265, 279, 279, 287, 292, 303, 305, 321, 322], "ζ = 1/2": [24, 24, 24, 24, 42, 42, 61, 61, 61, 61, 68, 68, 75, 75, 77, 77, 90, 90, 91, 91, 105, 105, 105, 105, 112, 112, 112, 112, 116, 116, 120, 120, 124, 124, 140, 140, 166, 166, 176, 176, 180, 180, 182, 182, 184, 184, 189, 189, 198, 198, 204, 204, 218, 218, 228, 228, 241, 241, 251, 251, 260, 260, 265, 265, 279, 279, 289, 289, 304, 304, 322, 322]}}, "density_of_states": {"bin_width_cm-1": 20, "percent_of_modes": [0, 1, 4, 13, 11, 8, 11, 3, 6, 10, 10, 6, 1, 7, 6, 3, 0]}, "mean_frequency_cm-1": 162, "mean_frequency_by_element_cm-1": {"Ba": 92, "Mn": 170, "S": 206}, "debye_temperature_of_the_mean_frequency_K": 310, "widest_gap_cm-1": 10, "branch_groups": [{"branches": 36, "range_cm-1": [0, 150], "kinetic_energy_percent": {"Ba": 63, "Mn": 20, "S": 17}}, {"branches": 36, "range_cm-1": [160, 322], "kinetic_energy_percent": {"S": 83, "Mn": 14}}], "zero_point_energy_meV_per_atom": 30.1, "vibrational_free_energy_meV_per_atom": {"50 K": 29, "100 K": 25, "200 K": 5, "298 K": -27, "600 K": -166, "1000 K": -409}, "vibrational_entropy_J_per_K_mol_atoms": {"50 K": 4.2, "100 K": 12.5, "200 K": 26.0, "298 K": 35.1, "600 K": 51.9, "1000 K": 64.6}, "isochoric_heat_capacity_J_per_K_mol_atoms": {"50 K": 8.0, "100 K": 16.2, "200 K": 21.9, "298 K": 23.5, "600 K": 24.6, "1000 K": 24.8}, "isochoric_specific_heat_at_298_K_J_per_g_K": 0.331, "mean_on_site_force_constant_N_per_m": {"Ba": 78, "Mn": 111, "S": 87}, "rms_displacement_along_one_axis_at_298_K_Å": {"Ba": 0.098, "Mn": 0.098, "S": 0.1}, "rms_displacement_along_one_axis_at_0_K_Å": {"Ba": 0.039, "Mn": 0.047, "S": 0.054}, "rms_displacement_by_axis_at_298_K_Å": {"Ba": {"a": 0.102, "b": 0.093, "c": 0.098}, "Mn": {"a": 0.098, "b": 0.097, "c": 0.1}, "S": {"a": 0.102, "b": 0.098, "c": 0.1}}}, "structure": {"cell": {"a": 8.795, "b": 4.295, "c": 17.057}, "sites": [["Ba", "4c", 0.0814, 0.25, 0.2131], ["Ba", "4c", 0.2417, 0.25, 0.9557], ["Mn", "4c", 0.1267, 0.25, 0.6326], ["S", "4c", -0.0053, 0.25, 0.3989], ["S", "4c", 0.1808, 0.25, 0.7709], ["S", "4c", 0.372, 0.25, 0.5723]], "relaxed_in": "r²SCAN+rVV10", "starting_structure": "a measured one from the Crystallography Open Database"}, "ground_state": {"method": "r²SCAN+rVV10", "program": "dft", "energy_above_hull_meV_per_atom": 0, "magnetic_order": "antiferromagnetic"}, "notes_on_the_results": {"notes": ["The optical frequencies at Γ are without the shift of the longitudinal modes, which takes none above the highest.", "The zone's boundary is listed only where a wave doubles the cell. The softest mode there has 67% of its kinetic energy on Ba, 21% on S and 12% on Mn.", "The forces are those of its calculated antiferromagnetic order at 0 K."]}, "run_times": {"this_property": ["r²SCAN+rVV10 single point, 163 runs (spin-polarised): from 39 s (48 atoms, 24 k-points) to 2.9 min (96 atoms, 12 k-points) on 16 vCPUs (AMD EPYC), summing to 4.7 h.", "PBEsol+U single point, 2 runs (48 atoms, spin-polarised): 15 s (8 k-points) and 28 s (36 k-points) on 16 vCPUs (AMD EPYC).", "PBEsol+U relaxation (48 atoms, 8 k-points, spin-polarised, 5 steps): 25 s on 16 vCPUs (AMD EPYC).", "PBEsol+U single point with band energies, 2 runs (48 atoms, 36 k-points, spin-polarised): 34 s (bands at 5 k-points) and 86 s (bands at 34 k-points) on 16 vCPUs (AMD EPYC).", "PBEsol+U DFPT permittivity and Born charges with their ground state (48 atoms, 18 k-points, 6×6×6 k-mesh for the field's response in a reduced basis, spin-polarised): 30 min on 32 vCPUs (Intel Xeon).", "phonopy, phonon spectrum and thermal properties from given force constants (24 atoms): 11 s on 4 vCPUs (Intel Xeon).", "phonopy, phonon density of states from given force constants (24 atoms): 2 s on 4 vCPUs (Intel Xeon).", "phonopy, phonon dispersion from given force constants (24 atoms): 2 s on 4 vCPUs (Intel Xeon).", "Together these used 93 vCPU-hours."]}}